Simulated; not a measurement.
{"formula": "BaMn8O16", "space_group": "P2/c", "property": "effective masses", "method": {"name": "r²SCAN+U without spin–orbit coupling or phonons, as the bare bands' conductivity masses, averaged over each edge's carriers at 300 K", "program": "The DFT code and BoltzTraP2 26.3.1"}, "notes": ["A carrier's mass is the harmonic mean over directions.", "The distance to the next band is the least at one k-point, among the states within 0.1 eV of the edge.", "The moments are held in their order, which a real crystal may have lost at 300 K. Another order, even of nearly the same energy, can halve or double a heavy mass.", "Values are capped at 50 mₑ. A heavier mass is only rough, and the interpolation's noise can make it far too light.", "The calculated cell is nearly 4 copies of a smaller one. That folds the bands, so the next band can be the same one, brought from another wavevector.", "These masses can depend strongly on the U, and with the same U two codes differed by a quarter in one of our tests. Real carriers in such a crystal may hop as small polarons, which are left out.", "The remaining notes are on the crystal's structure and ground state.", "In our tests on oxides, the gap in r²SCAN with a U missed measured ones by 0.5 eV on average, and was about as often too wide as too narrow.", "r²SCAN+U can choose the wrong magnetic order, or give one to a crystal that really has none."], "caution": "Some of these results are doubtful; see the notes after them.", "structure": {"cell": {"a": 9.627, "b": 5.764, "c": 13.902, "beta": 133.38}, "sites": [["Ba", "2e", 0, 0.132, 0.25], ["Mn", "4g", 0.1813, 0.1282, 0.5856], ["Mn", "4g", 0.1805, 0.3717, 0.0833], ["Mn", "4g", 0.4769, 0.3827, 0.8944], ["Mn", "4g", 0.4836, 0.1206, 0.4007], ["O", "4g", 0.054, 0.1214, 0.9553], ["O", "4g", 0.0567, 0.3744, 0.4568], ["O", "4g", 0.2744, 0.1209, 0.2066], ["O", "4g", 0.2777, 0.3786, 0.6997], ["O", "4g", 0.3534, 0.1121, 0.911], ["O", "4g", 0.3556, 0.3685, 0.4007], ["O", "4g", 0.3869, 0.1297, 0.596], ["O", "4g", 0.383, 0.3582, 0.0974]], "relaxed_in": "r²SCAN+U (U = 1.7 eV on Mn)", "starting_structure": "a calculated one from the Materials Project"}, "values": {"electron_mass_mₑ": 4.9, "electron_masses_by_direction_mₑ": {"normal to the ab plane": 2.4, "along b": 5.2, "along a": "over 50"}, "electron_density_of_states_mass_mₑ": 7.5, "effective_density_of_conduction_states_at_300_K_per_cm3": 5.2e+20, "distance_to_the_next_conduction_band_of_its_spin_eV": 0.0, "hole_mass_mₑ": 15, "hole_masses_by_direction_mₑ": {"at 7° from the normal to the bc plane": 13, "at 7° from c": 17, "along b": 17}, "hole_density_of_states_mass_mₑ": 10, "effective_density_of_valence_states_at_300_K_per_cm3": 8.5e+20, "distance_to_the_next_valence_band_of_its_spin_eV": 0.0}, "ground_state": {"method": "r²SCAN+U", "program": "dft", "energy_above_hull_meV_per_atom": 0, "magnetic_order": "antiferromagnetic"}, "notes_on_the_results": {"notes": ["Electrons: 2.43 mₑ normal to the ab plane, 5.24 along b and 150 along a, with a harmonic mean of 4.92. Their density-of-states mass, with all bands and valleys, is 7.50 mₑ. At the edge's own wavevector, the next band of its spin lies 0.25 eV higher. Among the states within 0.1 eV of the edge, that vertical distance falls to zero.", "The gap of these bands, 0.54 eV, is well under HSE06's, 1.62, but HSE06 can overstate the gaps of such compounds, so either may be the nearer.", "The real crystal may be a metal, without these band edges.", "The remaining notes are on the crystal's structure and ground state.", "Against the structure on which the magnetic orders were first compared, the lowest one's relaxation strains the crystal by up to 2.3% and shifts atoms by up to 0.12 Å."], "on_the_method": {"known_error": "We have no test on magnets or on bands as narrow as its electrons' and holes', whose masses depend strongly on the functional and the U, and whose real carriers often hop as small polarons."}}, "run_times": {"this_property": ["r²SCAN+U single point with band energies, 6 runs (50 atoms, 72 k-points, spin-polarised): from 32 s (bands at 2 k-points) to 13 min (bands at 275 k-points) on 16 vCPUs, summing to 29 min.", "BoltzTraP2, band interpolation and Boltzmann transport (50 atoms, 16 bands, 570 irreducible k-points): 7 s on 4 vCPUs (AMD EPYC).", "Together these used 7.7 vCPU-hours."]}}